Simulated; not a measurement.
{"formula": "MnAu5", "space_group": "P-62m", "property": "Mössbauer parameters", "of": {"nucleus": "197Au"}, "method": {"name": "r²SCAN", "program": "dft", "known_error": "Those of linear gold(I) were 11 to 38% too small, and those of square-planar gold(III) up to 1.9 mm/s off, most of all where the measured one is near zero. These runs use the DFT code's usual PAW data, as the ground state did."}, "notes": ["The hyperfine field rests on the calculated magnetic order, leaves out its orbital and dipolar parts, which can be as large, and isn't given as a value. It has hardly been tested at this nucleus, and may be several times off.", "Spin–orbit coupling is left out, which can move the gradients at and beside Au. In our tests it moved some heavy elements' by next to nothing, and Bi's in Bi₂Se₃ by over half.", "The gradients are those of the magnetic state, whose order, uneven filling of the orbitals or slight distortion can give a site a gradient or an asymmetry that the structure's symmetry forbids.", "A range runs over a site's atoms, which the magnetic state makes differ.", "The remaining notes are on the crystal's structure and ground state.", "r²SCAN can give a metal moments that are too large, or that the real one lacks, and can choose the wrong order."], "caution": "Some of these results are doubtful; see the notes after them.", "structure": {"cell": {"a": 5.001, "c": 4.78}, "sites": [["Mn", "1a", 0, 0, 0], ["Au", "2c", "1/3", "2/3", 0], ["Au", "3g", 0.3264, 0, 0.5]], "relaxed_in": "r²SCAN", "starting_structure": "a calculated one from the Alexandria database"}, "values": {"sites": {"Au1": {"isomer_shift_mm_per_s": null, "quadrupole_splitting_mm_per_s": -0.39, "Vzz_1e21_V_per_m2": -3.69, "asymmetry": 0.22, "Vzz_axis": "along c", "contact_hyperfine_field_T": null}, "Au2": {"isomer_shift_mm_per_s": null, "quadrupole_splitting_mm_per_s": 0.75, "Vzz_1e21_V_per_m2": 6.73, "asymmetry": {"from": 0.52, "to": 0.53}, "Vzz_axis": "along c", "contact_hyperfine_field_T": null}}}, "ground_state": {"method": "r²SCAN", "program": "dft", "energy_above_hull_meV_per_atom": 29, "magnetic_order": "antiferromagnetic"}, "notes_on_the_results": {"notes": ["The parameters are for atoms at rest. Velocities are for the γ ray of 77.3 keV. The splitting has the sign of eQVzz, for the ground level's tabulated quadrupole moment Q of +547 mb (Stone, IAEA, INDC(NDS)-0833, 2021). A site's number counts its element's sites in the structure's order.", "At Au1 the isomer shift comes out as +1.10 mm/s.", "At Au1, a coarser mesh of k-points changes the quadrupole splitting by 0.05 mm/s.", "At Au1 the calculation gives a contact hyperfine field of size 14.4 T.", "At Au2 the isomer shift comes out as −0.11 mm/s.", "At Au2, a coarser mesh of k-points changes the quadrupole splitting by 0.05 mm/s.", "At Au2 the calculation gives a contact hyperfine field of size 31.6 to 76.6 T.", "By Löwdin's projections in the DFT code, Au1's d orbitals hold 9.76 electrons, and dxy + dx²−y² − (dxz + dyz)/2 − dz² is −0.02, with z along the axis of Vzz; Au2's d orbitals hold 9.76 electrons, and dxy + dx²−y² − (dxz + dyz)/2 − dz² is +0.01, with z along the axis of Vzz. These counts move charge from anions to cations, so they compare only between sites with like neighbours, and to about 0.03 electron. A positive imbalance makes Vzz more positive, but uneven p orbitals, which aren't counted, often outweigh it.", "The isomer shift is against a source in Pt, from the density at the nucleus by a straight line that is fitted to the measured shifts of 12 sites. It misses those by nearly a fifth of their range, so the shift isn't given as a value.", "The remaining notes are on the crystal's structure and ground state.", "Another structure of this formula, one from Alexandria in space group Pmmn, lies 15 meV per atom below the crystal.", "A non-collinear magnetic order, of which none was calculated, is likely to be lower."]}, "run_times": {"this_property": ["r²SCAN single point with electric field gradients (12 atoms, 900 k-points, spin-polarised): 57 s on 16 vCPUs (Intel Xeon).", "r²SCAN single point with electric field gradients on a coarser k-mesh as a check (12 atoms, 392 k-points, spin-polarised): 1.8 min on 4 vCPUs (Intel Xeon).", "r²SCAN single point (12 atoms, 392 k-points, spin-polarised): 54 s on 16 vCPUs (Intel Xeon).", "Together these used 37 vCPU-minutes."]}}